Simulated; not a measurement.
{"series": "Capture at the (0/-1) level of defects on a site of Zr in Hf₀.₅Zr₀.₅O₂ in hafnia's polar orthorhombic form, with Hf and Zr in alternate (001) planes", "what_changes": "the atom that is put in", "about": "These values are gathered from the members' own records, and the series may have further members that aren't given here. A pair of members is compared in the methods that have both. The methods disagree on it if two put it in opposite orders, each by more than any stated margin, and it's otherwise too close to tell if one is within that margin. Signs are counted likewise. A percentage is null where the mean size is within the margin. Agreement between methods doesn't show that they're right.", "quantities": [{"quantity": "the level above the valence band, in eV", "methods_and_checks": ["DFT, in supercells of 120 to 224 sites, with the screened hybrid HSE06, r²SCAN with 1/ε∞ of exact exchange (DD-r²SCAN), the middle-range hybrid HISS and plain r²SCAN. Each has its own band edges and its own curves, along the line between the two charges' minima. A small v is a vacancy. HSE06's levels passed their lab check, missing 55 measured ones, mostly in Si, Ge and GaN, by 0.13 eV on average (10% of the gap), while HISS's and r²SCAN's failed it. HSE06's differences within a host missed by 0.14 eV, nearly their own mean size, its only three in oxides were about 0.4 eV too shallow, and no gate oxide or silicon nitride was checked."], "members": [{"member": "v_Zr", "note": "Its own record has further notes.", "HSE06": 1.55, "DD-r²SCAN": 1.73, "HISS": 2.06, "r²SCAN": 0.65}, {"member": "Al_Zr", "note": "Its own record has further notes. The search for starts, in HSE06 or r²SCAN, met a state well under its own lowest Al_Zr(0), at this charge or another, in which the host had rearranged further or another defect had formed. That state wasn't taken as a start.", "HSE06": 1.03, "DD-r²SCAN": 1.46, "HISS": 1.6, "r²SCAN": 0.36}, {"member": "Y_Zr", "note": "Its own record has further notes. The search for starts, in HSE06 or r²SCAN, met a state well under its own lowest Y_Zr(0), at this charge or another, in which the host had rearranged further or another defect had formed. That state wasn't taken as a start.", "HSE06": 0.6, "DD-r²SCAN": 0.98, "HISS": 1.08, "r²SCAN": 0.03}, {"member": "La_Zr", "note": "Its own record has further notes. The search for starts, in HSE06 or r²SCAN, met a state well under its own lowest La_Zr(0), at this charge or another, in which the host had rearranged further or another defect had formed. That state wasn't taken as a start.", "HSE06": 0.75, "DD-r²SCAN": 1.11, "HISS": 1.18, "r²SCAN": 0.15}], "agreement": {"margin": 0.03, "all methods": {"on_each_member's_sign": {"agree": 3, "disagree": 0, "too_close_to_tell": 1}, "on_each_pair's_order": {"agree": 6, "disagree": 0}}, "DD-r²SCAN against HSE06": {"on_each_member's_sign": {"agree": 4, "disagree": 0}, "on_each_pair's_order": {"agree": 6, "disagree": 0}, "mean_difference": 0.338, "mean_absolute_difference_as_percent_of_the_mean_size": 34.4, "mean_absolute_difference_in_changes_between_members_as_percent_of_their_mean_size": 24.6}, "HISS against HSE06": {"on_each_member's_sign": {"agree": 4, "disagree": 0}, "on_each_pair's_order": {"agree": 6, "disagree": 0}, "mean_difference": 0.498, "mean_absolute_difference_as_percent_of_the_mean_size": 50.6, "mean_absolute_difference_in_changes_between_members_as_percent_of_their_mean_size": 14.4}, "r²SCAN against HSE06": {"on_each_member's_sign": {"agree": 3, "disagree": 0, "too_close_to_tell": 1}, "on_each_pair's_order": {"agree": 6, "disagree": 0}, "mean_difference": -0.685, "mean_absolute_difference_as_percent_of_the_mean_size": 69.7, "mean_absolute_difference_in_changes_between_members_as_percent_of_their_mean_size": 33.9}}}, {"quantity": "the mean of the two charges' relaxation energies, in eV", "methods_and_checks": ["DFT, in supercells of 120 to 224 sites, with the screened hybrid HSE06, r²SCAN with 1/ε∞ of exact exchange (DD-r²SCAN), the middle-range hybrid HISS and plain r²SCAN. Each has its own band edges and its own curves, along the line between the two charges' minima. A small v is a vacancy. These missed their lab check: 20 in HSE06, mostly in GaN, were too large by 0.17 eV on average (53% of their mean), as an offset and not a factor, though changes within a host were good to 28%."], "members": [{"member": "v_Zr", "note": "Its own record has further notes. HSE06's, HISS's and r²SCAN's rest on an extended curve.", "HSE06": 3.45, "DD-r²SCAN": 3.39, "HISS": 4.1, "r²SCAN": 2.68}, {"member": "Al_Zr", "note": "Its own record has further notes. HSE06's and r²SCAN's rest on an extended curve.", "HSE06": 1.4, "DD-r²SCAN": 1.46, "HISS": 1.6, "r²SCAN": 1.15}, {"member": "Y_Zr", "note": "Its own record has further notes. HSE06's, DD-r²SCAN's and r²SCAN's rest on an extended curve.", "HSE06": 1.14, "DD-r²SCAN": 1.22}, {"member": "La_Zr", "note": "Its own record has further notes. HSE06's, DD-r²SCAN's and r²SCAN's rest on an extended curve.", "DD-r²SCAN": 1.4, "HISS": 1.52}]}, {"quantity": "the classical barrier to capturing an electron, in eV, where the level is in the gap and the curves give one under 2.5", "methods_and_checks": ["DFT, in supercells of 120 to 224 sites, with the screened hybrid HSE06, r²SCAN with 1/ε∞ of exact exchange (DD-r²SCAN), the middle-range hybrid HISS and plain r²SCAN. Each has its own band edges and its own curves, along the line between the two charges' minima. A small v is a vacancy. These missed their lab check: half of 16 in HSE06 were 0.12 to 2.3 eV where the measured activation energy is under 0.09, so a high one doesn't show that the real capture is slow."], "members": [{"member": "v_Zr", "note": "Its own record has further notes. HSE06's, DD-r²SCAN's, HISS's and r²SCAN's rest on an extended curve.", "HSE06": 0.02, "DD-r²SCAN": 0.0, "HISS": 0.05, "r²SCAN": 0.0}, {"member": "Al_Zr", "note": "Its own record has further notes."}, {"member": "Y_Zr", "note": "Its own record has further notes. r²SCAN's rests on an extended curve."}, {"member": "La_Zr", "note": "Its own record has further notes."}]}, {"quantity": "the classical barrier to capturing a hole, in eV, where the level is in the gap and the curves give one under 2.5", "methods_and_checks": ["DFT, in supercells of 120 to 224 sites, with the screened hybrid HSE06, r²SCAN with 1/ε∞ of exact exchange (DD-r²SCAN), the middle-range hybrid HISS and plain r²SCAN. Each has its own band edges and its own curves, along the line between the two charges' minima. A small v is a vacancy. These missed their lab check: half of 16 in HSE06 were 0.12 to 2.3 eV where the measured activation energy is under 0.09, so a high one doesn't show that the real capture is slow."], "members": [{"member": "v_Zr", "note": "Its own record has further notes."}, {"member": "Al_Zr", "note": "Its own record has further notes. HSE06's, DD-r²SCAN's and r²SCAN's rest on an extended curve.", "HSE06": 0.02, "DD-r²SCAN": 0.0, "HISS": 0.0}, {"member": "Y_Zr", "note": "Its own record has further notes. HSE06's, DD-r²SCAN's, HISS's and r²SCAN's rest on an extended curve.", "HSE06": 0.04, "DD-r²SCAN": 0.0, "HISS": 0.01}, {"member": "La_Zr", "note": "Its own record has further notes. HSE06's, DD-r²SCAN's and r²SCAN's rest on an extended curve.", "HSE06": 0.03, "DD-r²SCAN": 0.0, "HISS": 0.01}]}]}